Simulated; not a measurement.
{"formula": "ErNiGa4", "space_group": "Cmcm", "property": "orbital make-up of the electronic states", "method": {"name": "r²SCAN, with Löwdin's projections of the states", "program": "our DFT code", "known_error": "In our tests on 61 crystals, our DFT code and VASP agreed within 0.05 eV on a centre and 1 point on a share nine times in ten, but another choice of orbitals often changes a share by 10 to 60% of itself, and typically moves a centre by 0.1 eV, or by 0.3 for an early metal's d and 0.7 for a metal's p."}, "notes": ["Our DFT code projects the states on free atoms' orbitals, made orthogonal by Löwdin's method, and our own script averages over energy, so counts and shares are approximate.", "A shell's centre is the mean energy of the middle 80% of its filled states, over all its element's atoms, and its marks are the means around their 10% and 90% points. Its count includes its share of the bonds, so a formally empty shell has one too.", "Energies are from the Fermi level, and states are counted down to −12 eV, or −17 for Er 5d, Ga 4s and Ga 4p. A shell may have gaps between its marks, so its centre is a mean and needn't be a level. Weight in a distant band can pull a mark far out, and the centre too.", "Densities of states are of both spins, and are converged to about 5%, except beside narrow peaks and in dips. Those at the Fermi level are averaged over about 0.1 eV, so beside a steep edge they take in its tail.", "The rest of the states lies in shells that aren't named, such as most elements' outer s, or in no orbital, as between the atoms. Most metals' empty p shells aren't projected on, so their neighbours' counts and shares take in part of that weight.", "The d shell of Er is wide enough to take in part of the neighbours' states, so its weight in the filled states and at the Fermi level can be too high.", "The remaining notes are on the crystal's structure and ground state.", "Er is calculated as trivalent, with its 4f electrons held in the core, so their moment and levels are left out. Its PAW file is pslibrary's, regenerated with an added f projector that was set by agreement with VASP."], "values": {"filled_shells": {"Er 5d": {"electrons_per_atom": 2.3, "centre_eV": -3.05, "lower_mark_eV": -7.5, "upper_mark_eV": -0.6}, "Ni 3d": {"electrons_per_atom": 8.9, "centre_eV": -2.46, "lower_mark_eV": -3.8, "upper_mark_eV": -1.4}, "Ga 4s": {"electrons_per_atom": 1.1, "centre_eV": -6.72, "lower_mark_eV": -10.3, "upper_mark_eV": -2.4}, "Ga 4p": {"electrons_per_atom": 2.1, "centre_eV": -3.89, "lower_mark_eV": -8.7, "upper_mark_eV": -1.0}}, "states_at_the_fermi_level_per_eV_per_atom": 0.29, "mean_states_per_eV_per_atom_in_ranges_from_the_fermi_level": {"−1.5 to 0 eV": 0.39, "−0.3 to 0 eV": 0.3, "0 to 0.3 eV": 0.23, "0 to 1.5 eV": 0.33}, "shares_at_the_fermi_level_percent": {"Ga 4p": 44, "Er 5d": 24, "Ni 3d": 17, "Ga 4s": 11, "the rest": 4}, "states_at_the_fermi_level_per_eV_per_atom_of_its_element": {"Er 5d": 0.41, "Ni 3d": 0.29, "Ga 4s": 0.047, "Ga 4p": 0.19}}, "structure": {"cell": {"a": 4.036, "b": 15.022, "c": 6.534}, "sites": [["Er", "4c", 0, 0.3795, 0.25], ["Ni", "4c", 0, 0.7246, 0.25], ["Ga", "4a", 0, 0, 0], ["Ga", "4c", 0, 0.5701, 0.25], ["Ga", "8f", 0, 0.1852, 0.0518]], "relaxed_in": "r²SCAN", "starting_structure": "a calculated one from the Materials Project"}, "ground_state": {"method": "r²SCAN", "program": "our DFT code", "energy_above_hull_meV_per_atom": 7, "magnetic_order_without_4f_moments": "none"}, "notes_on_the_results": {"notes": ["Within 1.5 eV of the Fermi level the density of states, per eV and atom and averaged over about 0.1 eV, is highest (0.72) at the lower end of that range. Within 1.5 eV of the Fermi level it is lowest (0.22) at +0.25 eV."]}, "run_times": {"this_property": ["Our DFT code, r²SCAN single point with density of states (12 atoms, 486 k-points, 2,890-point k-mesh for the density of states): 67 s on 16 vCPUs (AMD EPYC)."]}}